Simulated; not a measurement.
{"formula": "CaPd4In6", "space_group": "I-42m", "property": "electric field gradients and quadrupole couplings", "method": {"name": "r²SCAN", "program": "our DFT code", "known_error": "In our tests on 74 crystals, 83 quadrupole couplings of various elements lay typically 10% from the measured ones, and within 25% four times in five, though small ones can be far off."}, "notes": ["The gradients are for atoms at rest. Vzz is the tensor's principal value of largest size. A coupling is the size of eQVzz/h, for the isotope's tabulated quadrupole moment Q (Stone, IAEA, INDC(NDS)-0833, 2021). A site's number counts its element's sites in the structure's order.", "Spin–orbit coupling is left out, which can move the gradients at and beside In. In our tests it moved some heavy elements' by next to nothing, and Bi's in Bi₂Se₃ by over half.", "The gradient at Pd is what is left of large parts that cancel. In our repeats of gradients over 0.3 × 10²¹ V/m² that passed our other checks, our DFT code's and VASP's sizes differed by over a quarter at 3 of 36 sites of Pd and 12 of 55 of Pt."], "caution": "Some of these results are doubtful; see the notes after them.", "structure": {"cell": {"a": 6.987, "c": 9.972}, "sites": [["Ca", "2a", 0, 0, 0], ["Pd", "8i", 0.1766, 0.1766, 0.4253], ["In", "4c", 0, 0.5, 0], ["In", "8i", 0.1732, 0.1732, 0.706]], "relaxed_in": "r²SCAN", "starting_structure": "a calculated one from the Alexandria database"}, "values": {"sites": {"Ca": {"Vzz_1e21_V_per_m2": 2.4, "asymmetry": 0.0, "isotope": "43Ca", "quadrupole_coupling_size_MHz": 2.37, "highest_NQR_line_MHz": 0.507}, "Pd": {"Vzz_1e21_V_per_m2": 4.5, "asymmetry": 0.72, "isotope": "105Pd", "quadrupole_coupling_size_MHz": 71.8, "highest_NQR_line_MHz": 19.9}, "In1": {"Vzz_1e21_V_per_m2": -23.8, "asymmetry": 0.82, "Vzz_axis": "at right angles to c", "isotope": "115In", "quadrupole_coupling_size_MHz": 444, "highest_NQR_line_MHz": 69.9}, "In2": {"Vzz_1e21_V_per_m2": -20.5, "asymmetry": 0.09, "Vzz_axis": "towards a neighbouring Pd", "isotope": "115In", "quadrupole_coupling_size_MHz": 382, "highest_NQR_line_MHz": 63.7}}}, "ground_state": {"method": "r²SCAN", "program": "our DFT code", "energy_above_hull_meV_per_atom": 45, "magnetic_order": "none"}, "notes_on_the_results": {"notes": ["By Löwdin's projections, In1's p orbital along the axis of Vzz holds 0.85 electrons, and the two across it 0.59 each on average; In2's p orbital along the axis of Vzz holds 0.82 electrons, and the two across it 0.58 each on average. These counts move charge from anions to cations, so they compare only between sites with like neighbours, and to about 0.03 electron. In our tests such counts followed large changes of a gradient, but not always those of about 10%.", "At Ca and Pd, a coarser mesh of k-points may change the gradient by up to a quarter, or by 0.04 × 10²¹ V/m² where it is small.", "Where the asymmetry is near 1, Vzz's sign and axis say little."]}, "run_times": {"this_property": ["Our DFT code, r²SCAN single point with electric field gradients (11 atoms, 9×9×9 k-mesh): 16 s on 16 vCPUs (AMD EPYC).", "Our DFT code, r²SCAN single point with electric field gradients (11 atoms, 7×7×7 k-mesh): 31 s on 4 vCPUs (AMD EPYC).", "Our DFT code, r²SCAN single point (11 atoms, 7×7×7 k-mesh): 38 s on 4 vCPUs (AMD EPYC).", "Together these used 8.9 vCPU-minutes."]}}